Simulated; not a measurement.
{"formula": "Ca2Pt2P", "space_group": "C2/c", "property": "relaxed structure and formation energy", "method": {"name": "r²SCAN", "program": "our DFT code", "known_error": "On compounds other than oxides and halides in our tests, it missed measured formation enthalpies by 0.06 eV per atom and volumes by 1.6% on average. Its competing phases and elements may have used any of our builds. Put on one zero, their energies agreed within 0.13 meV per atom in nine of ten, but about one magnetic run in fifty ended in another state."}, "notes": ["A learned potential took the relaxation's first steps, and DFT finished it. No distortion of lower symmetry was looked for, except any that an order of spins or orbitals brings, so the crystal may be unstable against one.", "The values with spin–orbit coupling rest on a further run, with no atom moved. All the others leave it out. In our tests on six compounds, our DFT code and VASP differed by 0.01 eV per atom on average in the coupling's effect on the formation energy.", "The hull is built from a list of measured and predicted phases of these elements, in the same method. Most of those were relaxed by a learned potential and then loosely by DFT, which in a few left the potential's cell as it was.", "In our tests the cohesive energies of 22 transition metals missed by 0.4 eV per atom on average, and a compound carries its elements' errors in proportion.", "The states at the Fermi level are averaged over about 0.1 eV.", "The formation energy is relative to fcc Ca, fcc Pt and black P (measured enthalpies usually start from red P or else from white P, which lies higher).", "Our list of phases has no other structure of this formula, so none was compared."], "values": {"formation_energy_eV_per_atom": -1.077, "energy_above_hull_meV_per_atom": 104, "cohesive_energy_eV_per_atom": 4.86, "band_gap_eV": 0.0, "states_at_fermi_level_per_eV_per_atom": 0.4, "unenhanced_sommerfeld_coefficient_mJ_per_K2_per_mol_of_atoms": 0.95, "density_g_per_cm3": 8.34, "volume_Å3_per_atom": 19.97, "magnetic_order": "none", "formation_energy_with_spin_orbit_eV_per_atom": -1.051, "band_gap_with_spin_orbit_eV": 0.0, "states_at_fermi_level_with_spin_orbit_per_eV_per_atom": 0.4, "dimensions_of_bonding": 3, "is_polar": false, "nearest_neighbours_Å": {"Pt–P": 2.41, "Ca–Pt": 2.93}, "neighbours": {"Ca": "6 Pt at 2.93 to 3.10 Å, 4 P at 3.18 to 3.47 Å and 5 Ca at 3.44 to 3.71 Å", "Pt": "2 P at 2.41 and 2.62 Å, 2 Pt at 2.75 and 2.76 Å and 6 Ca at 2.93 to 3.10 Å", "P": "4 Pt (2 at 2.41 and 2 at 2.62 Å) and 8 Ca at 3.18 to 3.47 Å [distorted PPt₄Ca₈ icosahedron]"}, "lowest_mixture_of_other_formulas": [{"formula": "CaPt2", "space_group": "Fd-3m", "share_of_atoms": 0.45, "formation_energy_eV_per_atom": -1.024, "structure_is_from": "the Materials Project"}, {"formula": "CaPtP", "space_group": "Pmc2_1", "share_of_atoms": 0.3, "formation_energy_eV_per_atom": -1.29, "structure_is_from": "the Materials Project"}, {"formula": "Ca3P2", "space_group": "C2/m", "share_of_atoms": 0.25, "formation_energy_eV_per_atom": -1.334, "structure_is_from": "OQMD"}], "energy_above_that_mixture_meV_per_atom": 104}, "structure": {"cell": {"a": 9.534, "b": 5.468, "c": 7.863, "beta": 102.98}, "sites": [["Ca", "8f", 0.1518, 0.1214, 0.1585], ["Pt", "8f", 0.1256, 0.3832, 0.4869], ["P", "4e", 0, 0.6371, 0.25]], "relaxed_in": "r²SCAN", "before_relaxation": {"source": "a calculated one from the Alexandria database", "space_group": "C2/c", "cell": {"a": 9.56, "b": 5.507, "c": 7.965, "beta": 102.48}, "sites": [["Ca", "8f", 0.1532, 0.1202, 0.1599], ["Pt", "8f", 0.1251, 0.3799, 0.4897], ["P", "4e", 0, 0.6252, 0.25]]}}, "notes_on_the_results": {"notes": ["Through its 4 P, Ca shares edges with 6 Ca, and corners with 16 Ca (Ca–P–Ca 77 to 178°). That count leaves out Pt.", "No lower state came from starting with parallel spins."]}, "run_times": {"relaxation_and_ground_state": ["The learned potential PET-MAD, first guess at the structure, which DFT may not use (10 atoms): 18 s on 4 vCPUs (AMD EPYC).", "Our DFT code, r²SCAN single point, 2 runs (10 atoms): 12 s (48 k-points, spin-polarised) and 13 s (192 k-points, light settings) on 4 vCPUs (AMD EPYC).", "Our DFT code, r²SCAN single point, 3 runs (10 atoms): from 8 s (192 k-points, spin-polarised, light settings) to 9 s (480 k-points) on 16 vCPUs (AMD EPYC), summing to 25 s.", "Our DFT code, r²SCAN relaxation (10 atoms, 196 k-points, 8 steps): 14 s on 16 vCPUs (AMD EPYC).", "Our DFT code, r²SCAN single point with band energies (10 atoms, 245 k-points, bands at 297 k-points): 15 s on 16 vCPUs (AMD EPYC).", "Our DFT code, r²SCAN single point with density of states (10 atoms, 108 k-points, 864-point k-mesh for the density of states): 13 s on 16 vCPUs (AMD EPYC).", "Our DFT code, r²SCAN+SOC single point with density of states (10 atoms, 108 k-points, 864-point k-mesh for the density of states): 44 s on 16 vCPUs (AMD EPYC).", "Together these used 32 vCPU-minutes."]}}